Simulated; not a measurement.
{"formula": "BaPtP", "space_group": "P2_13", "property": "orbital make-up of the electronic states", "method": {"name": "r²SCAN, with Löwdin's projections of the states", "program": "our DFT code", "known_error": "In our tests on 61 crystals, our DFT code and VASP agreed within 0.05 eV on a centre and 1 point on a share nine times in ten, but another choice of orbitals often changes a share by 10 to 60% of itself, and typically moves a centre by 0.1 eV, or by 0.3 for an early metal's d and 0.7 for a metal's p."}, "notes": ["Our DFT code projects the states on free atoms' orbitals, made orthogonal by Löwdin's method, and our own script averages over energy, so counts and shares are approximate.", "A shell's centre is the mean energy of the middle 80% of its filled states, over all its element's atoms, and its marks are the means around their 10% and 90% points. Its count includes its share of the bonds, so a formally empty shell has one too.", "Energies are from the Fermi level, and states are counted down to −12 eV, or −17 for Ba 5p and P 3p. A shell may have gaps between its marks, so its centre is a mean and needn't be a level. Weight in a distant band can pull a mark far out, and the centre too.", "Densities of states are of both spins, and are converged to about 5%, except beside narrow peaks and in dips. Those at the Fermi level are averaged over about 0.1 eV, so beside a steep edge they take in its tail.", "The rest of the states lies in shells that aren't named, such as most elements' outer s, or in no orbital, as between the atoms. Most metals' empty p shells aren't projected on, so their neighbours' counts and shares take in part of that weight.", "The empty d shell of Ba is projected on for the shares, and not for the counts.", "The d shell of Ba is wide enough to take in part of the neighbours' states, so its weight at the Fermi level can be too high.", "These states are calculated without spin–orbit coupling, which would split Ba 5p and Pt 5d."], "caution": "The crystal's structure or ground state is in some doubt; see the notes after the results.", "structure": {"cell": {"a": 6.57}, "sites": [["Ba", "4a", 0.1117, 0.1117, 0.1117], ["Pt", "4a", 0.4002, 0.4002, 0.4002], ["P", "4a", 0.8344, 0.8344, 0.8344]], "relaxed_in": "r²SCAN", "starting_structure": "a calculated one from the Materials Project"}, "values": {"filled_shells": {"Ba 5p": {"electrons_per_atom": 6.0, "centre_eV": -13.77, "lower_mark_eV": -14.3, "upper_mark_eV": -12.6}, "Pt 5d": {"electrons_per_atom": 9.1, "centre_eV": -3.79, "lower_mark_eV": -5.7, "upper_mark_eV": -2.1}, "P 3p": {"electrons_per_atom": 4.1, "centre_eV": -3.84, "lower_mark_eV": -6.2, "upper_mark_eV": -0.9}}, "states_at_the_fermi_level_per_eV_per_atom": 0.31, "mean_states_per_eV_per_atom_in_ranges_from_the_fermi_level": {"−1.5 to 0 eV": 0.38, "−0.3 to 0 eV": 0.5, "0 to 0.3 eV": 0.21, "0 to 1.5 eV": 0.4}, "shares_at_the_fermi_level_percent": {"P 3p": 33, "Ba 5d": 29, "Pt 5d": 27, "the rest": 11}, "states_at_the_fermi_level_per_eV_per_atom_of_its_element": {"Ba 5d": 0.27, "Pt 5d": 0.26, "P 3p": 0.31}}, "ground_state": {"method": "r²SCAN", "program": "our DFT code", "energy_above_hull_meV_per_atom": 0, "magnetic_order": "none"}, "notes_on_the_results": {"notes": ["Within 1.5 eV of the Fermi level the density of states, per eV and atom and averaged over about 0.1 eV, is highest (0.69) at +0.60 eV. It stays above half of that from +0.28 to +0.72 eV. Within 1.5 eV of the Fermi level it is lowest (0.022) at +0.90 eV.", "The remaining notes are on the crystal's structure and ground state.", "Learned potentials relaxed some other structures of this formula and put them higher, and DFT didn't calculate them, so one may still be lower."]}, "run_times": {"this_property": ["Our DFT code, r²SCAN single point with density of states, 2 runs (12 atoms, 6×6×6 k-mesh, 10×10×10 k-mesh for the density of states): 14 to 20 s each on 16 vCPUs (AMD EPYC).", "Of these, the runs added for the analysis of the shells used 3.7 vCPU-minutes.", "Of these, the runs added for the analysis of the Fermi level used 5.3 vCPU-minutes."]}}